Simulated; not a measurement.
{"formula": "SrLaNb2O8", "space_group": "I-4", "property": "magnetic moments under pressure", "method": {"name": "r²SCAN, from cells of slightly less and more volume with the shape and atoms relaxed, at 0 K", "program": "dft", "known_error": "In our tests of r²SCAN on three strongly magnetic metals, the net moment's fall with pressure was within 12% of the measured one in two of them, but three times too small in YFe₂, and in 29 crystals whose d ln m/d ln V was 1 or more, another meta-GGA found no magnetic order in half, and typically differed by a factor of two in the rest."}, "notes": ["The remaining notes are on the crystal's structure and ground state.", "r²SCAN can give a metal moments that are too large, or that the real one lacks, and can choose the wrong order."], "caution": "Some of these results are doubtful; see the notes after them.", "values": {"log_moment_slope_with_log_volume": 0.19, "hydrostatic_bulk_modulus_GPa": 89.1}, "structure": {"cell": {"a": 5.439, "c": 11.588}, "sites": [["Sr", "2a", 0, 0, 0], ["La", "2c", 0, 0.5, 0.25], ["Nb", "2b", 0, 0, 0.5], ["Nb", "2d", 0, 0.5, 0.75], ["O", "8g", 0.1598, 0.2361, 0.4104], ["O", "8g", 0.1688, 0.7356, 0.836]], "relaxed_in": "r²SCAN", "starting_structure": "a calculated one from the Alexandria database"}, "ground_state": {"method": "r²SCAN", "program": "dft", "energy_above_hull_meV_per_atom": 119, "magnetic_order": "ferromagnetic", "kind_of_order_is_decided_in_this_method": false}, "notes_on_the_results": {"notes": ["With 2% less and more volume (steps of 0.02 in ln V), and the shape and atoms relaxed, in the same magnetic order, the pressure changes by +1.85 and −1.72 GPa, which is a bulk modulus of 89.1 GPa. Each 1% of volume changes a by 0.24% and c by 0.52%.", "The integral of the spin density's size, which is 0.11 μB per atom, changes by −0.39% when squeezed and by +0.39% when stretched, so d ln m/d ln V is 0.19. The net moment doesn't change.", "Its elastic constants didn't settle whether the structure is mechanically stable, and these results are for it with its symmetry kept.", "The remaining notes are on the crystal's structure and ground state.", "The magnetic order is undecided, since a rougher run with opposed spins, which are slight within the atomic spheres, ended near or below parallel spins and wasn't followed up.", "The ground state's Fermi level lies about 0.2 eV below a gap of about 4.6 eV, with 1 hole between them for every 12 atoms. The crystal's carriers and moments are those of holes in its anions' p bands. A functional without exact exchange spreads such holes too far, and so can a hybrid on the same symmetric structure. A real crystal would probably trap them, on single anions or in bonds between two, and not be a magnetic metal."]}, "run_times": {"this_property": ["r²SCAN relaxation in a fixed cell, 7 runs (12 atoms, 600 k-points, spin-polarised): from 28 s (2 steps) to 70 s (3 steps) on 16 vCPUs (Intel Xeon), summing to 5.9 min."]}}